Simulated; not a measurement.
{"formula": "Zr2(PO4)2(SeO4)", "space_group": "Cc", "property": "spin–orbit splittings at the band edges", "method": {"name": "r²SCAN with spin–orbit coupling", "program": "dft", "known_error": "In our tests on 11 semiconductors with no atom heavier than tellurium, r²SCAN's split-off energies were typically 5% under the measured ones (in Carrier and Wei, arXiv:cond-mat/0403409), while its gaps are usually too narrow, and its spin splittings have had only one test against measurement (Sakano et al., arXiv:1205.3005)."}, "notes": ["The bands, and so the gap, were made self-consistent with spin–orbit coupling, with no atom moved.", "Coordinates of k are in the reciprocal axes of the conventional cell.", "The remaining notes are on the crystal's structure and ground state.", "The gap in r²SCAN is typically 20 to 30% too narrow, by our tests."], "structure": {"cell": {"a": 15.538, "b": 9.019, "c": 9.275, "beta": 124.07}, "sites": [["Zr", "4a", 0, 0.2306, 0], ["Zr", "4a", 0.2155, 0.2543, 0.6441], ["P", "4a", 0.1124, 0.0274, 0.8272], ["P", "4a", 0.2472, 0.3933, 0.3257], ["Se", "4a", 0.4588, 0.0964, 0.8075], ["O", "4a", 0.0332, 0.068, 0.1702], ["O", "4a", 0.0485, 0.1234, 0.8715], ["O", "4a", 0.0617, 0.3231, 0.4692], ["O", "4a", 0.1473, 0.3209, 0.1747], ["O", "4a", 0.1702, 0.1279, 0.7764], ["O", "4a", 0.1859, 0.072, 0.4809], ["O", "4a", 0.2422, 0.4389, 0.7904], ["O", "4a", 0.2549, 0.368, 0.4967], ["O", "4a", 0.3447, 0.3296, 0.3446], ["O", "4a", 0.3646, 0.1668, 0.8156], ["O", "4a", 0.463, 0.0821, 0.3317], ["O", "4a", 0.4433, 0.127, 0.6218]], "relaxed_in": "r²SCAN", "starting_structure": "a guess, made by putting other elements into another crystal's structure, and relaxing or resizing it with learned potentials"}, "values": {"r²SCAN_gap_without_the_coupling_eV": 4.16, "r²SCAN_gap_with_the_coupling_eV": 4.16, "valence_top_at": "zone-boundary point k = (1, 0, 0)", "conduction_bottom_at": "zone-boundary point k = (1, 0, 0)", "valence_spin_splitting_meV": 0, "valence_spin_splitting_coefficient_α_eV_Å": "under 0.05", "conduction_spin_splitting_meV": 0, "conduction_spin_splitting_coefficient_α_eV_Å": "under 0.05"}, "ground_state": {"method": "r²SCAN", "program": "dft", "energy_above_hull_meV_per_atom": 0, "magnetic_order": "none"}, "notes_on_the_results": {"notes": ["Without the coupling, neither edge is a threefold level that lies clear of the other bands, so no split-off energy is given.", "Spins at the valence edge: the band's two branches lie within 1 meV of each other. Near the zone-boundary point k = (1, 0, 0) they have no splitting that is linear in k, or one with a coefficient under 0.05 eV Å. The fit gives about 0.007, which is too small to be resolved here.", "Spins at the conduction edge: the band's two branches lie within 1 meV of each other. Near the zone-boundary point k = (1, 0, 0) they have no splitting that is linear in k, or one with a coefficient under 0.05 eV Å. The fit gives about 0.031, which is too small to be resolved here."]}, "run_times": {"this_property": ["r²SCAN+SOC single point with band energies (34 atoms, 16 k-points, with a search for the band edges over many further k-points): 2.7 min on 16 vCPUs (AMD EPYC)."]}}